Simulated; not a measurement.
{"formula": "CsTiI3", "space_group": "C2/c", "property": "a calculation that gave no result", "of": {"calculation": "the phonons' Boltzmann equation", "settings": {"functional": "r2SCAN+U", "temperature": 300, "grain": 100}}, "method": {"name": "the phonons' Boltzmann equation, for the crystal as relaxed in r²SCAN+U+rVV10 (U = 1.4 eV on Ti)", "program": "dft"}, "notes": ["The remaining notes are on the crystal's structure and ground state.", "In our tests on five chlorides and bromides, the gap in r²SCAN with a U was up to 1.5 eV too narrow.", "r²SCAN+U+rVV10 can choose the wrong magnetic order, or give one to a crystal that really has none.", "With a U, an order of the d orbitals can distort a crystal far more than it really does."], "caution": "Some of these results are doubtful; see the notes after them.", "structure": {"cell": {"a": 8.196, "b": 14.181, "c": 6.854, "beta": 90.82}, "sites": [["Cs", "4e", 0, 0.3337, 0.25], ["Ti", "4a", 0, 0, 0], ["I", "4e", 0, 0.833, 0.25], ["I", "8f", 0.2499, 0.4158, 0.744]], "relaxed_in": "r²SCAN+U+rVV10 (U = 1.4 eV on Ti)", "starting_structure": "a calculated one from the Materials Project"}, "ground_state": {"method": "r²SCAN+U+rVV10", "program": "dft", "energy_above_hull_meV_per_atom": 0, "magnetic_order": "antiferromagnetic"}, "notes_on_the_results": {"notes": ["Those differ slightly, which adds to the error of any difference between the runs, and can by itself fail a check.", "It was stopped before it finished.", "The remaining notes are on the crystal's structure and ground state.", "The crystal's relaxation began in space group P6_3/mmc with 10 atoms in the primitive cell, and didn't keep that symmetry."]}, "run_times": {"this_calculation": ["Drawing of randomly displaced supercells: 2 s on 4 vCPUs (AMD EPYC).", "PBEsol+U single point, 2 runs (20 atoms, 18 k-points, spin-polarised): 14 to 24 s each on 16 vCPUs (AMD EPYC).", "PBEsol+U single point, 2 runs (20 atoms, 8 k-points, spin-polarised, light settings): 27 to 31 s each on 4 vCPUs (Intel Xeon).", "PBEsol+U search for the lowest filling of the orbitals, 2 runs (20 atoms, 4 k-points, spin-polarised, light settings): 31 s to 5.0 min each on 4 vCPUs (AMD EPYC).", "r²SCAN+U+rVV10 single point, 53 runs (spin-polarised): from 1.8 min (60 atoms, 2 k-points) to 16 min (100 atoms, 2 k-points) on 16 vCPUs, summing to 6.7 h.", "r²SCAN+U+rVV10 single point, with its SCF unconverged, 19 runs (spin-polarised): from 15 min (80 atoms, 2 k-points) to 3.7 h (60 atoms, 2×2×2 k-mesh) on 16 vCPUs, summing to 18 h.", "PBEsol+U relaxation, 2 runs (20 atoms, spin-polarised): 50 s (18 k-points, 7 steps) and 62 s (60 k-points, 2 steps) on 16 vCPUs (AMD EPYC).", "PBEsol+U single point with band energies, 2 runs (20 atoms, 60 k-points, spin-polarised): 55 s (bands at 14 k-points) and 96 s (bands at 59 k-points) on 16 vCPUs (AMD EPYC).", "r²SCAN+U+rVV10 single point, 17 runs (spin-polarised): from 24 min (100 atoms, 1 k-point) to 2.0 h (100 atoms, 2 k-points) on 32 vCPUs, summing to 20 h.", "r²SCAN+U+rVV10 single point, 2 runs (spin-polarised): 9.2 min (60 atoms, 2 k-points) and 44 min (80 atoms, 1 k-point) on 16 vCPUs (AMD EPYC).", "PBEsol+U DFPT permittivity and Born charges with their ground state (20 atoms, 18 k-points, further k-points of its own for the field's response, spin-polarised): 7.2 min on 16 vCPUs (AMD EPYC).", "Together these used 1063 vCPU-hours."]}}